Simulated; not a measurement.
{"film": "amorphous ZnSnO₃", "guest": "Sr", "charge": "+2", "method": "Plane-wave PAW DFT in our DFT code, at Γ, in fixed periodic cells with one added atom of the guest. Many starts were proposed by a learned potential, and r²SCAN found every structure here, with a cutoff of 330 eV, coarse grids and a held total spin. Energies are single points at those structures, with a free spin and the program's search for lower electronic states, in r²SCAN, r²SCAN+rVV10 and PBEsol at 570 eV, and in HSE06 and DD-PBE0 at 510 eV. (The cutoffs are smooth, and the program's warnings quote their upper ends, 10% higher.) Another method may prefer another site, spin or path than r²SCAN's. DD-PBE0 is PBE0 with 1/ε∞ of exact exchange, here 0.24. A full shell with a wide gap was tested for a magnetic state only in r²SCAN. There is no spin–orbit coupling, and no thermal or zero-point term. A cell's highest filled and lowest empty Kohn–Sham levels are given where they lie at the guest, shifted for its images, which can put them outside the gap.", "cells": "The film is modelled by 6 periodic cells, with no surface, which were chosen from 8 for a low energy and a wide gap. First the learned potential PET-MAD-S 1.6 quenched them from the melt at a median rate of about 60 K/ps, with springs to keep hot anions from pairing. r²SCAN, in an earlier build of our DFT code, then aged each by keeping whichever of over 100 local disturbances lowered it, and r²SCAN+rVV10 relaxed it to zero stress. This record uses 2 of them.", "check_against_measurements": "This film and charge haven't been checked. In the method's main check, which it missed, singly charged ions' barriers in SiO₂ and As₂Se₃ were about a quarter too low. Six looser comparisons were from 56% too low to 31% too high, and four disputed or doubtful measurements were missed by factors of 2 to 9.", "known_errors": "Cells' barriers scatter by a median 21% of their mean. A missed chain leaves a barrier too high, and a missed site too low. Searched twice as hard from another seed, 11 barriers under 2.8 eV moved by a mean of 7% (37% at worst). Higher ones are usually too high: 11 moved by a mean of 12% (39% at worst), mostly downwards. The RPA, at r²SCAN's structures, differed from 113 full shells' barriers by a mean of 4%, and VASP's r²SCAN from 14 barriers by 1%. In cells four times as large, 9 barriers at charge +1 moved by a mean of 1.4%, and 3 other saddles weren't found again. Real films have rarer and deeper traps, and other defects, than a few small cells do.", "film_alone": {"atoms_in_a_cell": {"O": 63, "Sn": 21, "Zn": 21}, "density_g_per_cm3": 6.42, "r²SCAN_permittivity_at_Γ_as_a_median_of_three_cells": {"static": 15.03, "optical": 4.12}, "gap_at_Γ_eV": {"r²SCAN": 1.27, "r²SCAN+rVV10": 1.23, "PBEsol": 0.72, "HSE06": 2.41, "DD-PBE0": 3.04}}, "definitions": "A cell's barrier is the highest top on the lowest chain of hops found that takes the guest from its lowest site to a site at least 10 Å away, and counts from the lowest site. The search, in r²SCAN, pulled the guest from the low sites in many directions, ran elastic bands between some of them, converged the saddles that mattered, and relaxed to both sides of each. The other methods were run only at the first site and r²SCAN's one or two highest tops, so they can miss their own highest. It's that atom's own barrier, with no field and no other defect. The charge is the whole cell's, and the barrier has no correction for its images. The film's strain energy is that of its atoms as they stand, with the guest taken away, over the untouched film. Its lasting change compares the last site with the first, each emptied and relaxed. Two of the film's atoms count as bonded up to 0.33 Å over their covalent radii's sum, unless both are Si, Ge, B or P and they share two or more N, O or C neighbours. A bond is listed as broken or made only if their distance also changes by over 0.5 Å, and a metal's contacts with metals, Si or Ge aren't listed.", "this_charge's_mean_energy_over_the_stablest_at_mid-gap_eV": {"r²SCAN": 0.0, "HSE06": 0.0}, "mean_barrier_eV": {"r²SCAN": 3.32, "r²SCAN+rVV10": 3.33, "PBEsol": 3.09, "HSE06": 3.32, "DD-PBE0": 3.33}, "methods_spread_percent_of_r²SCAN's": 7, "methods_agree_on_the_cells'_order": true, "rates": {"about": "log₁₀ of the rate a second of such a move, from each method's mean barrier, with an assumed prefactor of 10¹³ a second, no field, and the film and the charge unchanged. An error of 0.2 eV is 1.5 powers of ten at 400 °C.", "100 °C": {"r²SCAN": -31.8, "r²SCAN+rVV10": -32.0, "PBEsol": -28.7, "HSE06": -31.8, "DD-PBE0": -32.0, "r²SCAN's_slowest_and_fastest_cells": [-33.9, -29.9]}, "400 °C": {"r²SCAN": -11.9, "r²SCAN+rVV10": -11.9, "PBEsol": -10.1, "HSE06": -11.9, "DD-PBE0": -11.9, "r²SCAN's_slowest_and_fastest_cells": [-13.0, -10.8]}}, "by_cell": {"cell 1": {"search": "4 paths that a learned potential proposed, 942 pulls and 45 bands met 368 sites and 103 converged saddles, in 45,293 force calls, of which the last 2,780 gained little or nothing.", "barrier_eV": {"r²SCAN": 3.47, "r²SCAN+rVV10": 3.46, "PBEsol": 3.23, "HSE06": 3.43, "DD-PBE0": 3.43}, "r²SCAN": {"lowest_site": {"film's_bonds_changed": {"broken": {"Sn–O": 3, "Zn–O": 9}, "made": {"Sn–O": 4, "Zn–O": 6}}, "neighbours_Å": "O 2.46, O 2.46, O 2.50, O 2.61, O 2.73, O 2.73, O 2.77, O 3.02, O 3.12", "guest's_Bader_charge_e": 1.64, "cell's_moment_μB": 0, "film's_strain_energy_eV": 2.63, "atoms_within_3.6_Å_of_the_guest_xyz": "O -1.36 1.70 -1.12; O 1.14 2.16 0.25; O -1.48 -1.28 1.56; O 1.26 -1.21 1.94; O 0.71 0.44 -2.60; O 2.72 -0.10 -0.27; O -2.57 -0.69 -0.77; O 1.56 -2.06 -1.56; O -0.50 0.59 3.02; Zn 2.47 -1.85 0.61; Zn -2.23 0.44 2.20; Zn 0.13 2.34 -2.18; Zn -2.30 0.51 -2.28; Sn 2.50 -0.41 -2.26; O -0.78 -3.29 -0.47; Sn -2.49 -2.50 0.26; Sn -0.31 -1.47 3.21"}, "highest_top": {"distance_from_the_lowest_site_Å": 4.5, "film's_bonds_changed_since_then": {"broken": {"Zn–O": 12, "Sn–O": 2}, "made": {"Zn–O": 7, "Sn–O": 3}}, "neighbours_Å": "O 2.23, O 2.40, O 2.40, O 2.50, O 2.70, O 2.91, O 3.18", "guest's_Bader_charge_e": 1.59, "cell's_moment_μB": 0, "film's_strain_energy_eV": 4.74, "atoms_within_3.6_Å_of_the_guest_xyz": "O 1.72 -1.32 0.53; O -0.25 0.93 -2.20; O -2.09 1.00 0.64; O 0.40 0.70 2.37; O -0.14 -2.19 -1.57; O -0.39 2.88 -0.16; Sn -1.87 1.94 -1.26; Zn -0.82 -0.89 2.85; Zn -3.07 -0.73 0.20; O -2.69 0.06 -1.69; Zn 1.16 -1.17 -2.75; Sn 0.28 2.78 1.74; O -2.27 -1.65 1.73; Sn 1.20 -3.09 -0.22; O 2.11 2.53 0.83; Zn 2.03 -1.56 2.38"}, "hops": [{"top_eV": 1.32, "neighbours_at_the_top_Å": "O 2.40, O 2.41, O 2.44, O 2.49, O 2.72, O 2.75, O 2.79, Zn 3.08", "next_site_eV": 0.57, "neighbours_there_Å": "O 2.46, O 2.51, O 2.51, O 2.57, O 2.58, O 2.62, Zn 2.84, O 2.85, O 2.89, O 2.92", "guest_moves_Å": 0.5, "film's_largest_move_Å": 1.2, "lesser_sites_passed": 1}, {"top_eV": 2.65, "neighbours_at_the_top_Å": "O 2.34, O 2.36, O 2.39, O 2.44, O 2.45, Zn 2.80, O 3.07", "next_site_eV": 1.26, "neighbours_there_Å": "O 2.30, O 2.48, O 2.49, O 2.51, O 2.55, O 2.77, O 2.83, Zn 2.83, O 2.90", "guest_moves_Å": 3.5, "film's_largest_move_Å": 2.3, "lesser_sites_passed": 1}, {"top_eV": 3.47, "neighbours_at_the_top_Å": "O 2.23, O 2.40, O 2.40, O 2.50, O 2.70, O 2.91, O 3.18", "next_site_eV": 1.91, "neighbours_there_Å": "O 2.32, O 2.40, O 2.47, O 2.51, O 2.52, O 2.57, Zn 2.84, O 3.13", "guest_moves_Å": 3.4, "film's_largest_move_Å": 2.0, "lesser_sites_passed": 3}, {"top_eV": 3.11, "top_is": "a site with next to no barrier beside it", "neighbours_at_the_top_Å": "O 2.30, O 2.37, O 2.40, O 2.56, O 2.71, O 2.78, O 2.81, O 2.94", "next_site_eV": 1.74, "neighbours_there_Å": "O 2.28, O 2.35, O 2.40, O 2.56, O 2.66, O 2.71, O 2.75", "guest_moves_Å": 1.0, "film's_largest_move_Å": 2.3, "lesser_sites_passed": 6}, {"top_eV": 2.09, "top_is": "the highest point of a pull or a band, as no saddle converged", "neighbours_at_the_top_Å": "O 2.27, O 2.32, O 2.40, O 2.52, O 2.60, O 2.74", "next_site_eV": 1.25, "neighbours_there_Å": "O 2.28, O 2.32, O 2.43, O 2.62, O 2.63, O 2.66, O 2.83, O 3.17", "guest_moves_Å": 1.5, "film's_largest_move_Å": 1.1, "lesser_sites_passed": 1}, {"top_eV": 2.68, "neighbours_at_the_top_Å": "O 2.27, O 2.32, O 2.32, O 2.41, O 2.54, O 3.03, O 3.17", "next_site_eV": 2.45, "neighbours_there_Å": "O 2.30, O 2.33, O 2.37, O 2.43, O 2.46, O 2.86, O 2.92", "guest_moves_Å": 2.1, "film's_largest_move_Å": 1.7}], "film's_bonds_changed_at_the_end": {"broken": {"Sn–O": 8, "Zn–O": 21}, "made": {"Zn–O": 20, "Sn–O": 9}}, "lasting_change_in_the_film_eV": 1.97}}, "cell 2": {"search": "11 paths that a learned potential proposed, 223 pulls and 5 bands met 150 sites and 47 converged saddles, in 12,280 force calls, of which the last 4,889 gained little or nothing.", "barrier_eV": {"r²SCAN": 3.18, "r²SCAN+rVV10": 3.19, "PBEsol": 2.95, "HSE06": 3.21, "DD-PBE0": 3.22}, "r²SCAN": {"lowest_site": {"film's_bonds_changed": "none", "neighbours_Å": "O 2.44, O 2.53, O 2.54, O 2.57, O 2.57, O 2.58, O 2.62, O 2.67, O 2.83", "guest's_Bader_charge_e": 1.6, "cell's_moment_μB": 0, "film's_strain_energy_eV": 1.96, "atoms_within_3.6_Å_of_the_guest_xyz": "O -0.10 2.43 -0.10; O 0.96 -1.65 1.65; O -2.07 -0.52 1.38; O 2.44 0.72 -0.35; O -1.22 -2.23 -0.37; O 0.87 1.12 2.15; O 0.76 0.96 -2.32; O -2.22 0.45 -1.42; O 1.73 -1.89 -1.21; Zn -0.88 -2.26 1.66; Sn 1.84 2.41 0.86; Zn -0.04 -2.55 -1.94; Sn -2.97 -1.18 -0.39; Zn -1.06 0.25 -3.09; Sn 2.42 -0.22 -2.24; Sn 0.50 2.90 -1.99; O 0.19 -1.20 -3.36"}, "highest_top": {"distance_from_the_lowest_site_Å": 5.3, "film's_bonds_changed_since_then": {"broken": {"Zn–O": 7}, "made": {"Zn–O": 8, "Sn–O": 1}}, "neighbours_Å": "O 2.25, O 2.32, O 2.42, O 2.52, O 2.53, O 2.57, O 3.03", "guest's_Bader_charge_e": 1.58, "cell's_moment_μB": 0, "film's_strain_energy_eV": 5.33, "atoms_within_3.6_Å_of_the_guest_xyz": "O -0.39 -0.95 2.00; O 0.55 -0.91 -2.06; O 0.71 1.95 1.25; O -2.20 0.22 -1.21; O 2.01 -1.53 0.12; O 0.01 1.85 -1.78; Zn 0.66 0.57 2.79; Zn -2.30 -0.97 1.65; O 2.39 1.55 -1.04; Zn 1.15 -2.65 -1.22; Sn 1.09 2.94 -0.45; Sn 1.68 0.67 -2.76; O -2.85 0.88 1.55; Sn -2.02 2.00 -2.10"}, "hops": [{"top_eV": 2.74, "neighbours_at_the_top_Å": "O 2.32, O 2.36, O 2.38, O 2.48, O 2.92, O 3.00", "next_site_eV": 1.63, "neighbours_there_Å": "O 2.29, O 2.34, O 2.44, O 2.51, O 2.53, O 2.54, O 2.77, O 3.01", "guest_moves_Å": 3.7, "film's_largest_move_Å": 2.6, "lesser_sites_passed": 1}, {"top_eV": 2.7, "neighbours_at_the_top_Å": "O 2.35, O 2.44, O 2.46, O 2.50, O 2.63, Zn 2.67, O 2.67, O 2.73, O 2.78", "next_site_eV": 0.22, "neighbours_there_Å": "O 2.40, O 2.46, O 2.58, O 2.60, O 2.62, O 2.63, O 2.79, O 2.96", "guest_moves_Å": 4.4, "film's_largest_move_Å": 2.7, "lesser_sites_passed": 1}, {"top_eV": 1.59, "neighbours_at_the_top_Å": "O 2.33, O 2.48, O 2.51, O 2.65, O 2.69, O 2.87, O 3.03, O 3.07", "next_site_eV": 1.35, "neighbours_there_Å": "O 2.44, O 2.49, O 2.49, O 2.51, O 2.52, O 2.85, O 2.85", "guest_moves_Å": 1.7, "film's_largest_move_Å": 2.6}, {"top_eV": 3.18, "neighbours_at_the_top_Å": "O 2.25, O 2.32, O 2.42, O 2.52, O 2.53, O 2.57, O 3.03", "next_site_eV": 0.65, "neighbours_there_Å": "O 2.27, O 2.42, O 2.44, O 2.51, O 2.63, O 2.64, O 2.73", "guest_moves_Å": 2.5, "film's_largest_move_Å": 3.4, "lesser_sites_passed": 3}, {"top_eV": 3.02, "neighbours_at_the_top_Å": "O 2.23, O 2.34, O 2.40, O 2.49, O 2.73, O 2.80, O 2.99, O 3.13", "next_site_eV": 1.49, "neighbours_there_Å": "O 2.29, O 2.37, O 2.46, O 2.46, O 2.54, O 2.57, Zn 2.78, O 3.07", "guest_moves_Å": 3.8, "film's_largest_move_Å": 1.9, "lesser_sites_passed": 5}, {"top_eV": 2.46, "top_is": "a site with next to no barrier beside it", "neighbours_at_the_top_Å": "O 2.28, O 2.31, O 2.32, O 2.40, O 2.56", "next_site_eV": 2.46, "neighbours_there_Å": "O 2.28, O 2.31, O 2.32, O 2.40, O 2.56", "guest_moves_Å": 2.0, "film's_largest_move_Å": 1.8}], "film's_bonds_changed_at_the_end": {"broken": {"Zn–O": 6}, "made": {"Sn–O": 2, "Zn–O": 6}}, "lasting_change_in_the_film_eV": 0.0}}}, "doubts": ["Some of these results are doubtful; see the notes after them."], "notes_on_the_results": {"doubts": ["In cell 1 the guest leaves the film damaged, so a lower way probably exists, which may be a collective one.", "In the single step over the highest top in cell 2, one of the film's atoms moves 0.9 Å, and the guest only 0.4 Å. That may be what frees the guest, or a lower chain may avoid it."]}, "run_times": ["further relaxations at one charge, in r²SCAN at the searches' cutoff, in our DFT code, 2 runs (106 atoms): 68 to 90 s each on one H100.", "a stretch of the search for hops, in r²SCAN at the searches' cutoff, in our DFT code, 6 runs (106 atoms): 301 to 1,721 s each on one H100.", "searches for saddles and their ends with a learned potential, and not DFT, 4 runs (106 atoms): 534 to 724 s each on one shared H100.", "saddles from proposed paths, in r²SCAN at the searches' cutoff, in our DFT code, 2 runs (106 atoms): 97 to 264 s each on one H100.", "bands that could complete a lower chain, in r²SCAN at the searches' cutoff, in our DFT code, 2 runs (106 atoms): 43 to 44 s each on one H100.", "single points in r²SCAN, with the search for lower states, in our DFT code, 8 runs (105 to 106 atoms): 51 to 429 s each on 8 vCPUs (AMD EPYC 9755).", "single points in r²SCAN, then r²SCAN+rVV10, then PBEsol, with the search for lower states, in our DFT code, 5 runs (106 atoms): 160 to 181 s each on 8 vCPUs (AMD EPYC 9755).", "single points in HSE06, then DD-PBE0, with the search for lower states, in our DFT code, 5 runs (106 atoms): 27 to 33 s each on one H100.", "relaxations of the film with the guest taken out, in r²SCAN at the searches' cutoff, in our DFT code, 2 runs (105 atoms): 395 to 860 s each on 4 vCPUs (AMD EPYC 9755)."]}